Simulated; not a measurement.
{"formula": "FeTiO3", "space_group": "Cc", "property": "electric field gradients and quadrupole couplings", "method": {"name": "r²SCAN+U (U = 2.5 eV on Fe and 1.4 eV on Ti)", "program": "dft", "known_error": "In our tests on 74 crystals, none a known magnet or with a U, 83 quadrupole couplings lay typically 10% from the measured ones, but small ones can be far off, and in four salts with nearly degenerate d orbitals Fe's Mössbauer splittings were mostly 1.6 to 3 times too large."}, "notes": ["The gradients are for atoms at rest. Vzz is the tensor's principal value of largest size. A coupling is the size of eQVzz/h, for the isotope's tabulated quadrupole moment Q (Stone, IAEA, INDC(NDS)-0833, 2021). A site's number counts its element's sites in the structure's order.", "The gradients are those of the magnetic state, whose order, uneven filling of the orbitals or slight distortion can give a site a gradient or an asymmetry that the structure's symmetry forbids. Where it makes a site's atoms differ, the largest is given. An NQR line leaves out the hyperfine field of that order, which would split it.", "The remaining notes are on the crystal's structure and ground state.", "The measured crystal that matches it was made under high pressure, and may be only metastable at normal pressure.", "A real form can lie above another if it is made at high pressure or temperature. DFT can also misrank two forms, as r²SCAN puts rutile above anatase, and hcp Co above bcc.", "In our tests on oxides, the gap in r²SCAN with a U missed measured ones by 0.5 eV on average, and was about as often too wide as too narrow.", "r²SCAN+U can choose the wrong magnetic order, or give one to a crystal that really has none.", "With a U, an order of the d orbitals can distort a crystal far more than it really does."], "caution": "The crystal's structure or ground state is in some doubt; see the notes after the results.", "values": {"sites": {"Fe": {"Vzz_1e21_V_per_m2": 15.8, "asymmetry": 0.24}, "Ti": {"Vzz_1e21_V_per_m2": 1.98, "asymmetry": 0.6, "Vzz_axis": "at 61° to its shortest bond (to O)", "isotope": "49Ti", "quadrupole_coupling_size_MHz": 11.8, "highest_NQR_line_MHz": 2.43}, "O1": {"Vzz_1e21_V_per_m2": -2.57, "asymmetry": 0.35, "isotope": "17O", "quadrupole_coupling_size_MHz": 1.59, "highest_NQR_line_MHz": 0.466}, "O2": {"Vzz_1e21_V_per_m2": -2.24, "asymmetry": 0.3, "isotope": "17O", "quadrupole_coupling_size_MHz": 1.39, "highest_NQR_line_MHz": 0.41}, "O3": {"Vzz_1e21_V_per_m2": -2.52, "asymmetry": 0.42, "isotope": "17O", "quadrupole_coupling_size_MHz": 1.56, "highest_NQR_line_MHz": 0.453}}}, "structure": {"cell": {"a": 8.855, "b": 5.16, "c": 5.444, "beta": 122.16}, "sites": [["Fe", "4a", 0, 0.2461, 0], ["Ti", "4a", 0.2087, 0.2448, 0.6403], ["O", "4a", 0.1236, 0.4367, 0.833], ["O", "4a", 0.2498, 0.0687, 0.3311], ["O", "4a", 0.4432, 0.3692, 0.8179]], "relaxed_in": "r²SCAN+U (U = 2.5 eV on Fe and 1.4 eV on Ti)", "starting_structure": "a measured one from the Crystallography Open Database"}, "ground_state": {"method": "r²SCAN+U", "program": "dft", "energy_above_hull_meV_per_atom": 25, "magnetic_order": "antiferromagnetic"}, "notes_on_the_results": {"notes": ["The remaining notes are on the crystal's structure and ground state.", "The crystal's relaxation began in space group R3c with 10 atoms in the primitive cell, and didn't keep that symmetry.", "The crystal lies 25 meV per atom above another structure of this formula, one from the Materials Project in space group P-1.", "The electrons with a U may settle in several states, and this is the lowest that a search found in this cell."]}, "run_times": {"this_property": ["r²SCAN+U single point with electric field gradients (10 atoms, 392 k-points, spin-polarised): 55 s on 16 vCPUs (AMD EPYC)."]}}